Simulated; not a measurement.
{"formula": "V2CoPd", "space_group": "P4/mmm", "property": "magnetic moments under pressure", "method": {"name": "r²SCAN, from cells of slightly less and more volume with the shape and atoms relaxed, at 0 K", "program": "dft", "known_error": "In our tests of r²SCAN on three strongly magnetic metals, the net moment's fall with pressure was within 12% of the measured one in two of them, but three times too small in YFe₂, and in 29 crystals whose d ln m/d ln V was 1 or more, another meta-GGA found no magnetic order in half, and typically differed by a factor of two in the rest."}, "notes": ["The remaining notes are on the crystal's structure and ground state.", "r²SCAN puts the magnetic metals Cr, Fe and Co too low in energy beside many of their compounds, so one that has been made can seem unstable, most of all where that element is among its competing phases.", "r²SCAN can give a metal moments that are too large, or that the real one lacks, and can choose the wrong order."], "caution": "The crystal's structure or ground state is in some doubt; see the notes after the results.", "values": {"log_moment_slope_with_log_volume": 5.85, "hydrostatic_bulk_modulus_GPa": 169}, "structure": {"cell": {"a": 2.661, "c": 7.311}, "sites": [["V", "2g", 0, 0, 0.2288], ["Co", "1c", 0.5, 0.5, 0], ["Pd", "1d", 0.5, 0.5, 0.5]], "relaxed_in": "r²SCAN", "starting_structure": "a calculated one from the Alexandria database"}, "ground_state": {"method": "r²SCAN", "program": "dft", "energy_above_hull_meV_per_atom": 67, "magnetic_order": "antiferromagnetic"}, "notes_on_the_results": {"notes": ["With 2% less and more volume (steps of 0.02 in ln V), and the shape and atoms relaxed, in the same magnetic order, the pressure changes by +3.60 and −3.15 GPa, which is a bulk modulus of 169 GPa. Each 1% of volume changes a by 0.40% and c by 0.20%.", "The integral of the spin density's size, which is 0.75 μB per atom, changes by −11.55% when squeezed and by +11.84% when stretched, so d ln m/d ln V is 5.85.", "The remaining notes are on the crystal's structure and ground state.", "In its magnetic order, a distortion strains the crystal by up to 0.6%, which is averaged out in the structure that is given."]}, "run_times": {"this_property": ["r²SCAN relaxation in a fixed cell, 8 runs (8 atoms, 900 k-points, spin-polarised): from 12 s (1 step) to 22 s (3 steps) on 16 vCPUs (AMD EPYC), summing to 2.2 min."]}}